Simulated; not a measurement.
{"formula": "Sc6CuAl3", "space_group": "P2_1/m", "property": "Bader charges", "method": {"name": "r²SCAN, with Bader's analysis of the density", "program": "our DFT code", "known_error": "In our tests on over 100 crystals, our DFT code's and VASP's mean charges of an element differed by 0.01 e in the median, and by about 0.3 e at most, in perchlorates, where our DFT code's match a calculation with all the electrons."}, "notes": ["Sites are numbered by element in the order of the structure's list, and are given only where an element's atoms differ by 0.05 e or more.", "A Bader charge is not an oxidation state: in a salt it's usually smaller, and in an alloy it also counts how the atoms share the space.", "Our own script averages the atoms' charges, and gives any maximum of the density on a bond between two like atoms of a non-metal or metalloid to those atoms.", "Electrons between the atoms, as in an electride, count as an atom's unless the density has a maximum there."], "caution": "The crystal's structure or ground state is in some doubt; see the notes after the results.", "values": {"mean_charges_e": {"Sc": 1.24, "Cu": -2.2, "Al": -1.74}, "charges_of_unlike_sites_e": {"Sc1": 1.24, "Sc2": 1.36, "Sc3": 1.09, "Sc4": 1.17, "Sc5": 1.33, "Sc6": 1.22, "Al1": -1.51, "Al2": -2.13, "Al3": -1.59}, "mean_basin_volumes_Å3": {"Sc": 13.6, "Cu": 28.6, "Al": 29.8}}, "structure": {"cell": {"a": 8.289, "b": 4.818, "c": 10.614, "beta": 109.53}, "sites": [["Sc", "2e", 0.0365, 0.25, 0.4194], ["Sc", "2e", 0.264, 0.25, 0.0045], ["Sc", "2e", 0.361, 0.25, 0.3353], ["Sc", "2e", 0.3987, 0.25, 0.6334], ["Sc", "2e", 0.6533, 0.25, 0.1893], ["Sc", "2e", 0.8292, 0.25, 0.8374], ["Cu", "2e", 0.5404, 0.25, 0.8961], ["Al", "2e", 0.1048, 0.25, 0.7196], ["Al", "2e", 0.73, 0.25, 0.5313], ["Al", "2e", 0.9746, 0.25, 0.1277]], "relaxed_in": "r²SCAN", "starting_structure": "a calculated one from the Alexandria database"}, "ground_state": {"method": "r²SCAN", "program": "our DFT code", "energy_above_hull_meV_per_atom": 51, "magnetic_order": "ferromagnetic", "kind_of_order_is_decided_in_this_method": false}, "notes_on_the_results": {"notes": ["The remaining notes are on the crystal's structure and ground state.", "The magnetic order is undecided, since the lowest states are too close to rank with confidence. DFT often gives a metal weak moments that the real one lacks, so this one's may not be real."]}, "run_times": {"this_property": ["Our DFT code, r²SCAN single point with Bader charges (20 atoms, 240 k-points, spin-polarised): 2.1 min on 16 vCPUs (AMD EPYC)."]}}